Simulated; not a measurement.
{"formula": "CaPr2B10O19", "space_group": "C2", "property": "refractive index and optical absorption", "method": {"name": "r²SCAN by independent particles, moved to HSE06's gap, without excitons, local fields, phonons or spin–orbit coupling", "program": "our DFT code", "known_error": "We have no test with 4f electrons held in the core, and in our tests on 54 other crystals with direct gaps over 1.2 eV, it missed the refractive index measured below the gap by 3% on average."}, "notes": ["The 4f electrons of Pr are held in the core, so every transition from or to them is missing, and the real crystal can absorb light below these onsets.", "The onsets share the error of HSE06's gap. In our tests on 19 crystals other than halides to which it gave over 6 eV, HSE06 missed the measured gap, mostly an edge of absorption, by 0.65 eV on average, and was usually too narrow.", "The remaining notes are on the crystal's structure and ground state.", "Pr is calculated as trivalent, with its 4f electrons held in the core, so their moment and levels are left out. Its PAW file is pslibrary's, regenerated with an added f projector that was set by agreement with VASP.", "Pr's filled 4f level can really lie above the anions' bands, and narrow the gap greatly.", "The gap in r²SCAN is usually too narrow, unless a real 4f level lies inside it."], "values": {"refractive_index_at_long_wavelengths": 1.69, "electronic_permittivity": 2.85, "refractive_index_at_589_nm": 1.7, "refractive_index_at_589_nm_by_polarisation": {"along b": 1.68, "at 39° from a": 1.69, "at 41° from c": 1.74}, "birefringence_at_long_wavelengths": 0.052, "birefringence_at_589_nm": 0.055, "abbe_number": 71, "onset_of_direct_absorption_at_1_per_μm_eV": 7.54, "onset_above_band_gap_eV": 0.01, "onset_of_direct_absorption_at_10_per_μm_eV": 7.61, "direct_absorption_at_589_nm_per_μm": 0, "efficiency_of_an_ideal_solar_cell_0.5_μm_thick_by_direct_absorption_percent": 0.0}, "structure": {"cell": {"a": 10.972, "b": 6.545, "c": 9.095, "beta": 91.59}, "sites": [["Ca", "2a", 0, -0.006, 0], ["Pr", "4c", 0.1602, 0.1762, 0.6412], ["B", "4c", 0.0404, 0.5019, 0.3406], ["B", "4c", 0.0688, 0.8711, 0.3744], ["B", "4c", 0.1132, 0.7394, 0.7706], ["B", "4c", 0.1748, 0.192, 0.2938], ["B", "4c", 0.2323, 0.2004, 0.0291], ["O", "2b", 0, 0.9447, 0.5], ["O", "4c", 0.0136, 0.8883, 0.754], ["O", "4c", 0.0713, 0.532, 0.7214], ["O", "4c", 0.0725, 0.3019, 0.3706], ["O", "4c", 0.1138, 0.6568, 0.3881], ["O", "4c", 0.1455, 0.179, 0.1379], ["O", "4c", 0.1476, 0.7329, 0.9272], ["O", "4c", 0.1806, 0.9914, 0.3663], ["O", "4c", 0.1922, 0.1798, 0.8898], ["O", "4c", 0.2141, 0.8062, 0.6802]], "relaxed_in": "r²SCAN", "starting_structure": "a calculated one from the Open Quantum Materials Database"}, "ground_state": {"method": "r²SCAN", "program": "our DFT code", "energy_above_hull_meV_per_atom": 0, "magnetic_order_without_4f_moments": "none"}, "notes_on_the_results": {"notes": ["Every transition is moved up by 1.12 eV, which makes the least direct gap 7.54 eV, as in HSE06. That is also its band gap, to within 0.02 eV.", "The transition across r²SCAN's least direct gap, at Γ, is forbidden or nearly so: its Kane energy 2|p|²/m is under 0.01 eV. The first transition at that point whose mean Kane energy is 1 eV or more lies 0.54 eV higher. But absorption is strong just above that gap, so the transition across the least direct gap doesn't describe the edge.", "The polarisations' onsets lie close together: their spread, from where one reaches 1 per μm to where all do, is 0.05 eV.", "Up to 15 eV, the mean ε₂, smoothed by 0.1 eV, has a peak of 3.2 at 10.7 eV."]}, "run_times": {"this_property": ["Our DFT code, HSE06 single point with band energies (32 atoms, 18 k-points, bands at 6 k-points): 4.0 min on 16 vCPUs (Intel Xeon).", "Our DFT code, r²SCAN single point with independent-particle optics (32 atoms, 63 k-points, 187 bands, k·p interpolation between the k-points): 60 s on 16 vCPUs (Intel Xeon).", "Our DFT code, r²SCAN single point with independent-particle optics (32 atoms, 63 k-points, 1 k-point for the optics, 72 empty bands): 27 s on 16 vCPUs (Intel Xeon).", "Together these used 87 vCPU-minutes."]}}